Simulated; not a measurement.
{"formula": "Hf3In5", "space_group": "Cmmm", "property": "plasma frequency and Fermi velocity", "method": {"name": "r²SCAN", "program": "The DFT code and BoltzTraP2 26.3.1", "known_error": "In our tests on 28 metals, its plasma frequencies missed the measured ones by 13% in the median and were mostly too high, most of all in the magnets Fe and FeSn, at 1.7 and 2.6 times the measured."}, "notes": ["BoltzTraP2 interpolated the bands from 540 irreducible k-points. The sums over the Fermi surface are at 300 K, without spin–orbit coupling. The plasma frequency is Drude's, unscreened. All electrons are taken to have one mean free path λ, which isn't calculated. Correlations that make electrons heavier are left out."], "structure": {"cell": {"a": 8.777, "b": 9.226, "c": 4.286}, "sites": [["Hf", "2a", 0, 0, 0], ["Hf", "4h", 0.2579, 0, 0.5], ["In", "2b", 0.5, 0, 0], ["In", "4e", 0.25, 0.25, 0], ["In", "4j", 0, 0.2366, 0.5]], "relaxed_in": "r²SCAN", "starting_structure": "a calculated one from the Alexandria database"}, "values": {"plasma_frequency_eV": 4.2, "rms_fermi_velocity_1e5_m_per_s": 5.7, "resistivity_times_mean_free_path_1e-16_ohm_m2": 16.9, "lowest_plasma_frequency_eV": 3.45, "highest_plasma_frequency_eV": 4.61, "resistivity_times_mean_free_path_along_best_axis_1e-16_ohm_m2": 14.0, "resistivity_times_mean_free_path_along_worst_axis_1e-16_ohm_m2": 21.2}, "ground_state": {"method": "r²SCAN", "program": "dft", "energy_above_hull_meV_per_atom": 49, "magnetic_order": "none"}, "notes_on_the_results": {"notes": ["The plasma frequency is 4.61 eV along c, 4.43 along a and 3.45 along b, with a root mean square of 4.20. On their own k-mesh, these sums have 0.45 states per eV and atom at the Fermi level.", "The resistivity times λ is 14.0 × 10⁻¹⁶ Ω m² along c, 16.9 along a and 21.2 along b, with a harmonic mean of 16.9."]}, "run_times": {"this_property": ["r²SCAN single point with band energies (8 atoms, 252 k-points, bands at 80 k-points): 20 s on 4 vCPUs (AMD EPYC).", "r²SCAN single point with band energies, 4 runs (8 atoms, 252 k-points): from 12 s to 18 s (both of those: bands at 320 k-points) on 16 vCPUs (AMD EPYC), summing to 60 s.", "BoltzTraP2, band interpolation and Boltzmann transport, 3 runs (8 atoms, 4 bands): from 4 s (80 irreducible k-points) to 5 s (540 irreducible k-points) on 4 vCPUs (Intel Xeon), summing to 14 s.", "Together these used 18 vCPU-minutes."]}}